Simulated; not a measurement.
{"formula": "EuPb", "space_group": "P4/mmm", "property": "magnetic moments under pressure", "method": {"name": "r²SCAN, from cells of slightly less and more volume with the shape and atoms relaxed, at 0 K", "program": "dft", "known_error": "In our tests of r²SCAN on three strongly magnetic metals, the net moment's fall with pressure was within 12% of the measured one in two of them, but three times too small in YFe₂, and in 29 crystals whose d ln m/d ln V was 1 or more, another meta-GGA found no magnetic order in half, and typically differed by a factor of two in the rest."}, "notes": ["The values leave out spin–orbit coupling.", "The remaining notes are on the crystal's structure and ground state.", "r²SCAN puts Eu's filled 4f levels too high, which narrows the gap of a compound of divalent Eu or closes it, and its volume can be 5% too small.", "r²SCAN can choose the wrong magnetic order in a metal."], "values": {"log_moment_slope_with_log_volume": 0.03, "hydrostatic_bulk_modulus_GPa": 38.5}, "structure": {"cell": {"a": 3.668, "c": 4.643}, "sites": [["Eu", "1a", 0, 0, 0], ["Pb", "1d", 0.5, 0.5, 0.5]], "relaxed_in": "r²SCAN", "starting_structure": "a measured one from the Crystallography Open Database"}, "ground_state": {"method": "r²SCAN", "program": "dft", "energy_above_hull_meV_per_atom": 0, "magnetic_order": "antiferromagnetic"}, "notes_on_the_results": {"notes": ["With 2% less and more volume (steps of 0.02 in ln V), and the shape and atoms relaxed, in the same magnetic order, the pressure changes by +0.80 and −0.74 GPa, which is a bulk modulus of 38.5 GPa. Each 1% of volume changes a by 0.38% and c by 0.24%.", "The integral of the spin density's size, which is 3.66 μB per atom, changes by −0.07% when squeezed and by +0.07% when stretched, so d ln m/d ln V is 0.03.", "The remaining notes are on the crystal's structure and ground state.", "Spin–orbit coupling takes the ground state's density of states at the Fermi level from 0.42 to 0.52 per eV per atom."]}, "run_times": {"this_property": ["r²SCAN relaxation in a fixed cell, 5 runs (4 atoms, 1,620 k-points, spin-polarised, 1 step): 11 to 20 s each on 16 vCPUs (AMD EPYC), summing to 70 s."]}}